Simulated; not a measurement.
{"material": "amorphous Si₀.₉Ta₀.₁O₁.₇₆N₀.₂ on 4H-SiC", "family": "amorphous insulators on GaN and silicon carbide", "design": {"channel": "4H-SiC", "host": "Si", "guest": "Ta", "share": 0.1, "nitrogen": 0.1}, "what": "one periodic stack of amorphous Si₀.₉Ta₀.₁O₁.₇₆N₀.₂ and 4H-SiC(0001), with two interfaces", "formula": "Ta4C120H24N8O76Si153", "method": "Quenched from the melt with the learned potential PET-MAD, and partly relaxed in r²SCAN with the channel's inner planes held. The barriers use this stack's line-up, HSE06 edges for the channel, and dielectric-dependent PBE0 edges for the vibrating glass. The channel is two mirrored halves, whose backs are capped with hydrogen and face each other across a gap.", "check_against_measurements": {"summary": "Barriers for holes were compared with 18 photoemission values from three groups, mostly of simple oxides on GaN. A change of insulator within one group's values was 0.63 eV off, against 1.03 eV for predicting no change, but among the metal oxides alone it was hardly better than predicting no change. Barriers for electrons failed the same check (1.6 eV off, no better than no change), and oxynitrides, the interface's own dipole and the other properties are unchecked.", "properties": {"barrier for holes": {"bar": "missed, with an error in a change of 0.63 eV, where 0.5 was allowed and predicting no change gives 1.03", "least_change_taken_as_resolved": "0.65 eV"}}, "failed": {"barrier for electrons": "an error in a change of 1.63 eV, against a bar of 0.50 and 1.60 for predicting no change"}}, "known_limit": "Against 12 measured cases on GaN and SiC, ten of this method's conduction edges were within about 0.8 eV, as often high as low. MgO's was about 3 eV too low, and that of an oxide of Al and Ti 1.5 eV too high. So a change in the barrier for electrons between insulators was no better than predicting none.", "caveats": ["By our own rule, a cell is partly crystallised if its cations' strongest Bragg peak is over half a perfect crystal's. Glassy ones have 0.15 to 0.4 of it, and some lie between.", "The hybrid's gaps of these glasses can miss those of real films by about 2 eV either way. Silica's is 9.9 eV against a measured 8.9 (Afanas'ev and Stesmans, 2000), and MgO's barriers on GaN are 2.3 eV for holes and 0.1 for electrons, against a measured 1.2 and 2.8 (Supardan and colleagues, 2019)."], "against_photoemission": "This very pair wasn't compared. In the check's SiO₂ on 4H-SiC, the insulator's conduction edge over the channel's valence edge is 0.13 eV above one group's measured value, and the barrier for holes is 0.88 eV above one group's measured value. Nitrogen moves the valence edge, and this design may miss by another amount.", "quench_ps": 13.8, "partly_crystallised": false, "strongest_bragg_peak_of_the_cations": 0.214, "barriers_ev": {"electrons": 2.103, "holes": 2.777}, "r2scan_gap_at_one_k_point_ev": 3.031, "largest_force_left_ev_angstrom": 0.072, "structure_from_learned_potential": {"lattice_angstrom": [[9.228, 5.328, 0.0], [-9.228, 5.328, 0.0], [0.0, 0.0, 46.841]], "sites_fractional": [["Si", 0.0006, 0.4948, 0.5855], ["Si", 0.169, 0.8306, 0.5839], ["Si", 0.0069, 0.0001, 0.5843], ["Si", 0.1634, 0.3262, 0.5863], ["Si", 0.3402, 0.662, 0.5876], ["Si", 0.339, 0.1699, 0.5828], ["Si", 0.5004, 0.5001, 0.5858], ["Si", 0.6684, 0.8387, 0.5872], ["Si", 0.5014, 0.0001, 0.5851], ["Si", 0.6692, 0.3361, 0.5831], ["Si", 0.8392, 0.6707, 0.5855], ["Si", 0.8306, 0.166, 0.5844], ["C", 0.1711, 0.6629, 0.5733], ["C", 0.3357, 0.9992, 0.5717], ["C", 0.1698, 0.1665, 0.5709], ["C", 0.3317, 0.4954, 0.5725], ["C", 0.5012, 0.8326, 0.5725], ["C", 0.5042, 0.3377, 0.5698], ["C", 0.669, 0.6709, 0.5738], ["C", 0.8358, 0.0007, 0.5728], ["C", 0.6665, 0.1666, 0.571], ["C", 0.8377, 0.503, 0.572], ["C", 0.0029, 0.8331, 0.5703], ["C", 0.9988, 0.3295, 0.5714], ["Si", 0.1678, 0.6655, 0.532], ["Si", 0.3338, 0.9997, 0.5312], ["Si", 0.1671, 0.1671, 0.531], ["Si", 0.3326, 0.4989, 0.532], ["Si", 0.4999, 0.8326, 0.5318], ["Si", 0.5005, 0.3347, 0.5306], ["Si", 0.667, 0.6679, 0.5322], ["Si", 0.8334, 0.9998, 0.5317], ["Si", 0.6665, 0.1665, 0.5309], ["Si", 0.8344, 0.501, 0.5314], ["Si", 0.0003, 0.8333, 0.5308], ["Si", 0.9997, 0.3324, 0.5313], ["C", 0.1667, 0.5, 0.518], ["C", 0.3333, 0.8333, 0.518], ["C", 0.1667, 1.0, 0.518], ["C", 0.3333, 0.3333, 0.518], ["C", 0.5, 0.6667, 0.518], ["C", 0.5, 0.1667, 0.518], ["C", 0.6667, 0.5, 0.518], ["C", 0.8333, 0.8333, 0.518], ["C", 0.6667, 1.0, 0.518], ["C", 0.8333, 0.3333, 0.518], ["C", 0.0, 0.6667, 0.518], ["C", 0.0, 0.1667, 0.518], ["Si", 0.1667, 0.5, 0.4775], ["Si", 0.3333, 0.8333, 0.4775], ["Si", 0.1667, 1.0, 0.4775], ["Si", 0.3333, 0.3333, 0.4775], ["Si", 0.5, 0.6667, 0.4775], ["Si", 0.5, 0.1667, 0.4775], ["Si", 0.6667, 0.5, 0.4775], ["Si", 0.8333, 0.8333, 0.4775], ["Si", 0.6667, 1.0, 0.4775], ["Si", 0.8333, 0.3333, 0.4775], ["Si", 0.0, 0.6667, 0.4775], ["Si", 0.0, 0.1667, 0.4775], ["C", 0.1667, 0.6667, 0.4641], ["C", 0.3333, 0.0, 0.4641], ["C", 0.1667, 0.1667, 0.4641], ["C", 0.3333, 0.5, 0.4641], ["C", 0.5, 0.8333, 0.4641], ["C", 0.5, 0.3333, 0.4641], ["C", 0.6667, 0.6667, 0.4641], ["C", 0.8333, 0.0, 0.4641], ["C", 0.6667, 0.1667, 0.4641], ["C", 0.8333, 0.5, 0.4641], ["C", 0.0, 0.8333, 0.4641], ["C", 0.0, 0.3333, 0.4641], ["Si", 0.1667, 0.6667, 0.4238], ["Si", 0.3333, 0.0, 0.4238], ["Si", 0.1667, 0.1667, 0.4238], ["Si", 0.3333, 0.5, 0.4238], ["Si", 0.5, 0.8333, 0.4238], ["Si", 0.5, 0.3333, 0.4238], ["Si", 0.6667, 0.6667, 0.4238], ["Si", 0.8333, 0.0, 0.4238], ["Si", 0.6667, 0.1667, 0.4238], ["Si", 0.8333, 0.5, 0.4238], ["Si", 0.0, 0.8333, 0.4238], ["Si", 0.0, 0.3333, 0.4238], ["C", 1.0, 0.5, 0.4105], ["C", 0.1667, 0.8333, 0.4105], ["C", 0.0, 0.0, 0.4105], ["C", 0.1667, 0.3333, 0.4105], ["C", 0.3333, 0.6667, 0.4105], ["C", 0.3333, 0.1667, 0.4105], ["C", 0.5, 0.5, 0.4105], ["C", 0.6667, 0.8333, 0.4105], ["C", 0.5, 1.0, 0.4105], ["C", 0.6667, 0.3333, 0.4105], ["C", 0.8333, 0.6667, 0.4105], ["C", 0.8333, 0.1667, 0.4105], ["Si", 1.0, 0.5, 0.37], ["Si", 0.1667, 0.8333, 0.37], ["Si", 0.0, 0.0, 0.37], ["Si", 0.1667, 0.3333, 0.37], ["Si", 0.3333, 0.6667, 0.37], ["Si", 0.3333, 0.1667, 0.37], ["Si", 0.5, 0.5, 0.37], ["Si", 0.6667, 0.8333, 0.37], ["Si", 0.5, 1.0, 0.37], ["Si", 0.6667, 0.3333, 0.37], ["Si", 0.8333, 0.6667, 0.37], ["Si", 0.8333, 0.1667, 0.37], ["C", 0.1667, 0.6667, 0.3566], ["C", 0.3333, 0.0, 0.3566], ["C", 0.1667, 0.1667, 0.3566], ["C", 0.3333, 0.5, 0.3566], ["C", 0.5, 0.8333, 0.3566], ["C", 0.5, 0.3333, 0.3566], ["C", 0.6667, 0.6667, 0.3566], ["C", 0.8333, 0.0, 0.3566], ["C", 0.6667, 0.1667, 0.3566], ["C", 0.8333, 0.5, 0.3566], ["C", 0.0, 0.8333, 0.3566], ["C", 0.0, 0.3333, 0.3566], ["H", 0.1667, 0.6667, 0.3337], ["H", 0.3333, 0.0, 0.3337], ["H", 0.1667, 0.1667, 0.3337], ["H", 0.3333, 0.5, 0.3337], ["H", 0.5, 0.8333, 0.3337], ["H", 0.5, 0.3333, 0.3337], ["H", 0.6667, 0.6667, 0.3337], ["H", 0.8333, 0.0, 0.3337], ["H", 0.6667, 0.1667, 0.3337], ["H", 0.8333, 0.5, 0.3337], ["H", 0.0, 0.8333, 0.3337], ["H", 0.0, 0.3333, 0.3337], ["Si", 0.9987, 0.5043, 0.0006], ["Si", 0.1641, 0.8344, 0.9989], ["Si", 0.0056, 0.0131, 0.9985], ["Si", 0.1673, 0.3399, 0.0017], ["Si", 0.3257, 0.6694, 0.9982], ["Si", 0.3345, 0.177, 0.9994], ["Si", 0.4989, 0.5058, 0.0022], ["Si", 0.6678, 0.8367, 0.9992], ["Si", 0.5033, 0.0077, 0.9988], ["Si", 0.6664, 0.3362, 0.0003], ["Si", 0.8335, 0.6759, 0.9993], ["Si", 0.8312, 0.1706, 0.0018], ["C", 0.1648, 0.6707, 0.0142], ["C", 0.3329, 0.005, 0.0108], ["C", 0.1685, 0.173, 0.0141], ["C", 0.3323, 0.508, 0.0142], ["C", 0.4982, 0.8362, 0.011], ["C", 0.5014, 0.3381, 0.0139], ["C", 0.6669, 0.6715, 0.0137], ["C", 0.8346, 0.0036, 0.0128], ["C", 0.6651, 0.1701, 0.0149], ["C", 0.8322, 0.5061, 0.0124], ["C", 0.0017, 0.8418, 0.0121], ["C", 0.9992, 0.3374, 0.0136], ["Si", 0.1666, 0.6674, 0.0539], ["Si", 0.3332, 0.0009, 0.0528], ["Si", 0.1669, 0.1672, 0.054], ["Si", 0.333, 0.502, 0.0541], ["Si", 0.4995, 0.8336, 0.0528], ["Si", 0.5002, 0.3336, 0.054], ["Si", 0.6669, 0.6676, 0.0539], ["Si", 0.8337, 0.0002, 0.0535], ["Si", 0.6659, 0.1669, 0.0543], ["Si", 0.8331, 0.5013, 0.0534], ["Si", 0.0005, 0.835, 0.0531], ["Si", 0.0, 0.3342, 0.054], ["C", 0.1667, 0.5, 0.0671], ["C", 0.3333, 0.8333, 0.0671], ["C", 0.1667, 1.0, 0.0671], ["C", 0.3333, 0.3333, 0.0671], ["C", 0.5, 0.6667, 0.0671], ["C", 0.5, 0.1667, 0.0671], ["C", 0.6667, 0.5, 0.0671], ["C", 0.8333, 0.8333, 0.0671], ["C", 0.6667, 1.0, 0.0671], ["C", 0.8333, 0.3333, 0.0671], ["C", 0.0, 0.6667, 0.0671], ["C", 0.0, 0.1667, 0.0671], ["Si", 0.1667, 0.5, 0.1075], ["Si", 0.3333, 0.8333, 0.1075], ["Si", 0.1667, 1.0, 0.1075], ["Si", 0.3333, 0.3333, 0.1075], ["Si", 0.5, 0.6667, 0.1075], ["Si", 0.5, 0.1667, 0.1075], ["Si", 0.6667, 0.5, 0.1075], ["Si", 0.8333, 0.8333, 0.1075], ["Si", 0.6667, 1.0, 0.1075], ["Si", 0.8333, 0.3333, 0.1075], ["Si", 0.0, 0.6667, 0.1075], ["Si", 0.0, 0.1667, 0.1075], ["C", 0.1667, 0.6667, 0.121], ["C", 0.3333, 0.0, 0.121], ["C", 0.1667, 0.1667, 0.121], ["C", 0.3333, 0.5, 0.121], ["C", 0.5, 0.8333, 0.121], ["C", 0.5, 0.3333, 0.121], ["C", 0.6667, 0.6667, 0.121], ["C", 0.8333, 0.0, 0.121], ["C", 0.6667, 0.1667, 0.121], ["C", 0.8333, 0.5, 0.121], ["C", 0.0, 0.8333, 0.121], ["C", 0.0, 0.3333, 0.121], ["Si", 0.1667, 0.6667, 0.1613], ["Si", 0.3333, 0.0, 0.1613], ["Si", 0.1667, 0.1667, 0.1613], ["Si", 0.3333, 0.5, 0.1613], ["Si", 0.5, 0.8333, 0.1613], ["Si", 0.5, 0.3333, 0.1613], ["Si", 0.6667, 0.6667, 0.1613], ["Si", 0.8333, 0.0, 0.1613], ["Si", 0.6667, 0.1667, 0.1613], ["Si", 0.8333, 0.5, 0.1613], ["Si", 0.0, 0.8333, 0.1613], ["Si", 0.0, 0.3333, 0.1613], ["C", 1.0, 0.5, 0.1746], ["C", 0.1667, 0.8333, 0.1746], ["C", 0.0, 0.0, 0.1746], ["C", 0.1667, 0.3333, 0.1746], ["C", 0.3333, 0.6667, 0.1746], ["C", 0.3333, 0.1667, 0.1746], ["C", 0.5, 0.5, 0.1746], ["C", 0.6667, 0.8333, 0.1746], ["C", 0.5, 1.0, 0.1746], ["C", 0.6667, 0.3333, 0.1746], ["C", 0.8333, 0.6667, 0.1746], ["C", 0.8333, 0.1667, 0.1746], ["Si", 1.0, 0.5, 0.215], ["Si", 0.1667, 0.8333, 0.215], ["Si", 0.0, 0.0, 0.215], ["Si", 0.1667, 0.3333, 0.215], ["Si", 0.3333, 0.6667, 0.215], ["Si", 0.3333, 0.1667, 0.215], ["Si", 0.5, 0.5, 0.215], ["Si", 0.6667, 0.8333, 0.215], ["Si", 0.5, 1.0, 0.215], ["Si", 0.6667, 0.3333, 0.215], ["Si", 0.8333, 0.6667, 0.215], ["Si", 0.8333, 0.1667, 0.215], ["C", 0.1667, 0.6667, 0.2285], ["C", 0.3333, 0.0, 0.2285], ["C", 0.1667, 0.1667, 0.2285], ["C", 0.3333, 0.5, 0.2285], ["C", 0.5, 0.8333, 0.2285], ["C", 0.5, 0.3333, 0.2285], ["C", 0.6667, 0.6667, 0.2285], ["C", 0.8333, 0.0, 0.2285], ["C", 0.6667, 0.1667, 0.2285], ["C", 0.8333, 0.5, 0.2285], ["C", 0.0, 0.8333, 0.2285], ["C", 0.0, 0.3333, 0.2285], ["H", 0.1667, 0.6667, 0.2513], ["H", 0.3333, 0.0, 0.2513], ["H", 0.1667, 0.1667, 0.2513], ["H", 0.3333, 0.5, 0.2513], ["H", 0.5, 0.8333, 0.2513], ["H", 0.5, 0.3333, 0.2513], ["H", 0.6667, 0.6667, 0.2513], ["H", 0.8333, 0.0, 0.2513], ["H", 0.6667, 0.1667, 0.2513], ["H", 0.8333, 0.5, 0.2513], ["H", 0.0, 0.8333, 0.2513], ["H", 0.0, 0.3333, 0.2513], ["O", 0.187, 0.3487, 0.9669], ["Si", 0.1415, 0.6585, 0.9503], ["O", 0.8915, 0.7327, 0.7093], ["O", 0.0455, 0.8506, 0.6659], ["N", 0.1295, 0.293, 0.6222], ["O", 0.6805, 0.8875, 0.8366], ["O", 0.4731, 0.6143, 0.82], ["O", 0.479, 0.4955, 0.9675], ["O", 0.6793, 0.8312, 0.9643], ["O", 0.8159, 0.1059, 0.8758], ["O", 0.4509, 0.5384, 0.7665], ["N", 0.2857, 0.2733, 0.8519], ["Si", 0.6785, 0.1782, 0.9525], ["Si", 0.6806, 0.5618, 0.8987], ["O", 0.9649, 0.1838, 0.9213], ["N", 0.9752, 0.6529, 0.8634], ["O", 0.8749, 0.8961, 0.9228], ["O", 0.5398, 0.4154, 0.8875], ["Si", 0.0885, 0.1398, 0.6421], ["Si", 0.642, 0.7462, 0.8175], ["O", 0.027, 0.1368, 0.8277], ["Si", 0.3267, 0.7461, 0.7066], ["O", 0.6566, 0.3386, 0.6179], ["Si", 0.5462, 0.2935, 0.7186], ["O", 0.5303, 0.0339, 0.9638], ["O", 0.6993, 0.5539, 0.7707], ["Si", 0.1168, 0.7801, 0.843], ["Si", 0.1243, 0.4742, 0.7448], ["Si", 0.5117, 0.3351, 0.63], ["N", 0.0809, 0.2957, 0.7425], ["Ta", 0.9237, 0.1272, 0.7538], ["O", 0.1277, 0.5167, 0.7787], ["Si", 0.9614, 0.4481, 0.6928], ["O", 0.5978, 0.1789, 0.7096], ["O", 0.3691, 0.6515, 0.6218], ["O", 0.9856, 0.4693, 0.7269], ["O", 0.7653, 0.0646, 0.7252], ["O", 0.9398, 0.3899, 0.891], ["O", 0.8694, 0.6971, 0.6202], ["Si", 0.0566, 0.0163, 0.8103], ["O", 0.8317, 0.6978, 0.9646], ["N", 0.4854, 0.3666, 0.8058], ["O", 0.3787, 0.2441, 0.71], ["O", 0.4539, 0.1437, 0.8389], ["Si", 0.4156, 0.03, 0.8652], ["O", 0.2081, 0.151, 0.6647], ["O", 0.0985, 0.6423, 0.9164], ["O", 0.5365, 0.9829, 0.8674], ["O", 0.9639, 0.1421, 0.6619], ["O", 0.6447, 0.0126, 0.6709], ["Si", 0.4106, 0.4733, 0.7986], ["Si", 0.1625, 0.3011, 0.8318], ["O", 0.8156, 0.1749, 0.9673], ["Si", 0.6563, 0.0077, 0.6368], ["O", 0.8585, 0.1984, 0.7825], ["O", 0.7566, 0.6961, 0.876], ["Si", 0.0914, 0.521, 0.8123], ["Si", 0.7988, 0.2709, 0.8053], ["O", 0.1886, 0.7781, 0.7026], ["O", 0.1559, 0.8261, 0.6186], ["O", 0.7449, 0.6782, 0.8244], ["Ta", 0.9839, 0.3225, 0.6473], ["Si", 0.3341, 0.3591, 0.9542], ["O", 0.9894, 0.4618, 0.6197], ["Si", 0.6904, 0.029, 0.8523], ["O", 0.6682, 0.3165, 0.9653], ["Si", 0.3508, 0.2797, 0.6786], ["N", 0.5039, 0.4889, 0.6225], ["Si", 0.6241, 0.6501, 0.7614], ["Si", 0.715, 0.6347, 0.704], ["O", 0.8395, 0.3048, 0.6763], ["Si", 0.0274, 0.7402, 0.6911], ["Si", 0.9578, 0.5525, 0.8945], ["O", 0.473, 0.8974, 0.7161], ["O", 0.6693, 0.7857, 0.7832], ["O", 0.8012, 0.1536, 0.6209], ["O", 0.7135, 0.1884, 0.919], ["O", 0.8068, 0.5262, 0.9084], ["O", 0.3372, 0.2123, 0.9648], ["O", 0.1352, 0.4364, 0.8372], ["O", 0.2618, 0.8869, 0.86], ["O", 0.5194, 0.0046, 0.6203], ["O", 0.1543, 0.8073, 0.9639], ["Si", 0.8651, 0.7217, 0.8497], ["O", 0.9837, 0.013, 0.7786], ["O", 0.5233, 0.2906, 0.7523], ["Ta", 0.4621, 0.6063, 0.6544], ["O", 0.0241, 0.043, 0.9639], ["O", 0.6589, 0.4622, 0.7088], ["O", 0.4983, 0.3021, 0.6633], ["O", 0.6421, 0.658, 0.6746], ["O", 0.3662, 0.1916, 0.617], ["O", 0.7205, 0.1523, 0.8294], ["Ta", 0.338, 0.2544, 0.8915], ["Si", 0.3684, 0.2171, 0.8248], ["N", 0.0253, 0.9912, 0.6207], ["O", 0.2914, 0.6643, 0.963], ["O", 0.3325, 0.3771, 0.9205], ["O", 0.151, 0.1074, 0.9092], ["O", 0.008, 0.5162, 0.9656], ["O", 0.6875, 0.3019, 0.7893], ["O", 0.6642, 0.8657, 0.6232], ["O", 0.2675, 0.6123, 0.7298], ["O", 0.4015, 0.1163, 0.8926], ["O", 0.9486, 0.5784, 0.6785], ["Si", 0.6248, 0.0415, 0.7056], ["O", 0.9179, 0.4291, 0.8161], ["Si", 0.6043, 0.3829, 0.7799], ["Si", 0.7589, 0.7682, 0.9437], ["Si", 0.8621, 0.2214, 0.902], ["O", 0.1025, 0.4544, 0.6759], ["O", 0.6418, 0.6381, 0.9242], ["O", 0.3521, 0.4328, 0.674], ["O", 0.1574, 0.6913, 0.8197], ["Si", 0.008, 0.0606, 0.9291], ["O", 0.2329, 0.0922, 0.8065], ["Si", 0.0201, 0.836, 0.6323], ["N", 0.017, 0.8643, 0.832], ["O", 0.3871, 0.7017, 0.6782], ["O", 0.6537, 0.698, 0.7288], ["O", 0.2407, 0.3576, 0.8006]]}, "structure_after_r2scan": {"lattice_angstrom": [[9.228, 5.328, 0.0], [-9.228, 5.328, 0.0], [0.0, 0.0, 46.841]], "sites_fractional": [["Si", 0.0, 0.4924, 0.5856], ["Si", 0.1682, 0.8284, 0.5841], ["Si", 0.0056, 0.9971, 0.5845], ["Si", 0.1625, 0.3234, 0.5863], ["Si", 0.3401, 0.6598, 0.5876], ["Si", 0.3377, 0.1667, 0.5828], ["Si", 0.4994, 0.4971, 0.5859], ["Si", 0.6677, 0.8355, 0.5867], ["Si", 0.5005, 0.9973, 0.585], ["Si", 0.6681, 0.333, 0.5832], ["Si", 0.8383, 0.6676, 0.5854], ["Si", 0.8294, 0.1629, 0.5843], ["C", 0.1707, 0.661, 0.5735], ["C", 0.3347, 0.9966, 0.5718], ["C", 0.1688, 0.1639, 0.571], ["C", 0.331, 0.4931, 0.5726], ["C", 0.5005, 0.8302, 0.5723], ["C", 0.5032, 0.3348, 0.5699], ["C", 0.6683, 0.6677, 0.5738], ["C", 0.8356, 0.9985, 0.5727], ["C", 0.6658, 0.1645, 0.5711], ["C", 0.8367, 0.5, 0.5721], ["C", 0.0021, 0.8306, 0.5703], ["C", 0.9982, 0.3272, 0.5715], ["Si", 0.1677, 0.6651, 0.5321], ["Si", 0.3336, 0.9992, 0.5312], ["Si", 0.167, 0.1666, 0.5311], ["Si", 0.3324, 0.4984, 0.532], ["Si", 0.4997, 0.8322, 0.5318], ["Si", 0.5004, 0.3342, 0.5306], ["Si", 0.6668, 0.6672, 0.5321], ["Si", 0.8336, 0.9996, 0.5316], ["Si", 0.6664, 0.1663, 0.531], ["Si", 0.8342, 0.5004, 0.5315], ["Si", 0.0002, 0.8329, 0.5309], ["Si", 0.9996, 0.332, 0.5314], ["C", 0.1667, 0.5, 0.518], ["C", 0.3333, 0.8333, 0.518], ["C", 0.1667, 1.0, 0.518], ["C", 0.3333, 0.3333, 0.518], ["C", 0.5, 0.6667, 0.518], ["C", 0.5, 0.1667, 0.518], ["C", 0.6667, 0.5, 0.518], ["C", 0.8333, 0.8333, 0.518], ["C", 0.6667, 1.0, 0.518], ["C", 0.8333, 0.3333, 0.518], ["C", 0.0, 0.6667, 0.518], ["C", 0.0, 0.1667, 0.518], ["Si", 0.1667, 0.5, 0.4775], ["Si", 0.3333, 0.8333, 0.4775], ["Si", 0.1667, 1.0, 0.4775], ["Si", 0.3333, 0.3333, 0.4775], ["Si", 0.5, 0.6667, 0.4775], ["Si", 0.5, 0.1667, 0.4775], ["Si", 0.6667, 0.5, 0.4775], ["Si", 0.8333, 0.8333, 0.4775], ["Si", 0.6667, 1.0, 0.4775], ["Si", 0.8333, 0.3333, 0.4775], ["Si", 0.0, 0.6667, 0.4775], ["Si", 0.0, 0.1667, 0.4775], ["C", 0.1667, 0.6667, 0.4641], ["C", 0.3333, 0.0, 0.4641], ["C", 0.1667, 0.1667, 0.4641], ["C", 0.3333, 0.5, 0.4641], ["C", 0.5, 0.8333, 0.4641], ["C", 0.5, 0.3333, 0.4641], ["C", 0.6667, 0.6667, 0.4641], ["C", 0.8333, 0.0, 0.4641], ["C", 0.6667, 0.1667, 0.4641], ["C", 0.8333, 0.5, 0.4641], ["C", 0.0, 0.8333, 0.4641], ["C", 0.0, 0.3333, 0.4641], ["Si", 0.1667, 0.6667, 0.4238], ["Si", 0.3333, 0.0, 0.4238], ["Si", 0.1667, 0.1667, 0.4238], ["Si", 0.3333, 0.5, 0.4238], ["Si", 0.5, 0.8333, 0.4238], ["Si", 0.5, 0.3333, 0.4238], ["Si", 0.6667, 0.6667, 0.4238], ["Si", 0.8333, 0.0, 0.4238], ["Si", 0.6667, 0.1667, 0.4238], ["Si", 0.8333, 0.5, 0.4238], ["Si", 0.0, 0.8333, 0.4238], ["Si", 0.0, 0.3333, 0.4238], ["C", 1.0, 0.5, 0.4105], ["C", 0.1667, 0.8333, 0.4105], ["C", 0.0, 0.0, 0.4105], ["C", 0.1667, 0.3333, 0.4105], ["C", 0.3333, 0.6667, 0.4105], ["C", 0.3333, 0.1667, 0.4105], ["C", 0.5, 0.5, 0.4105], ["C", 0.6667, 0.8333, 0.4105], ["C", 0.5, 1.0, 0.4105], ["C", 0.6667, 0.3333, 0.4105], ["C", 0.8333, 0.6667, 0.4105], ["C", 0.8333, 0.1667, 0.4105], ["Si", 1.0, 0.5, 0.37], ["Si", 0.1667, 0.8333, 0.37], ["Si", 0.0, 0.0, 0.37], ["Si", 0.1667, 0.3333, 0.37], ["Si", 0.3333, 0.6667, 0.37], ["Si", 0.3333, 0.1667, 0.37], ["Si", 0.5, 0.5, 0.37], ["Si", 0.6667, 0.8333, 0.37], ["Si", 0.5, 1.0, 0.37], ["Si", 0.6667, 0.3333, 0.37], ["Si", 0.8333, 0.6667, 0.37], ["Si", 0.8333, 0.1667, 0.37], ["C", 0.1667, 0.6667, 0.3566], ["C", 0.3333, 0.0, 0.3566], ["C", 0.1667, 0.1667, 0.3566], ["C", 0.3333, 0.5, 0.3566], ["C", 0.5, 0.8333, 0.3566], ["C", 0.5, 0.3333, 0.3566], ["C", 0.6667, 0.6667, 0.3566], ["C", 0.8333, 0.0, 0.3566], ["C", 0.6667, 0.1667, 0.3566], ["C", 0.8333, 0.5, 0.3566], ["C", 0.0, 0.8333, 0.3566], ["C", 0.0, 0.3333, 0.3566], ["H", 0.1667, 0.6667, 0.3337], ["H", 0.3333, 0.0, 0.3337], ["H", 0.1667, 0.1667, 0.3337], ["H", 0.3333, 0.5, 0.3337], ["H", 0.5, 0.8333, 0.3337], ["H", 0.5, 0.3333, 0.3337], ["H", 0.6667, 0.6667, 0.3337], ["H", 0.8333, 0.0, 0.3337], ["H", 0.6667, 0.1667, 0.3337], ["H", 0.8333, 0.5, 0.3337], ["H", 0.0, 0.8333, 0.3337], ["H", 0.0, 0.3333, 0.3337], ["Si", 0.9971, 0.5008, 0.0009], ["Si", 0.1623, 0.8305, 0.9988], ["Si", 0.0032, 0.0085, 0.9987], ["Si", 0.1657, 0.3363, 0.0015], ["Si", 0.3244, 0.666, 0.9983], ["Si", 0.3326, 0.1727, 0.9996], ["Si", 0.4966, 0.5015, 0.002], ["Si", 0.6661, 0.8328, 0.9992], ["Si", 0.5015, 0.004, 0.999], ["Si", 0.665, 0.3327, 0.0004], ["Si", 0.8316, 0.6714, 0.9997], ["Si", 0.83, 0.1674, 0.0018], ["C", 0.1636, 0.6678, 0.0142], ["C", 0.3312, 0.0015, 0.0108], ["C", 0.1665, 0.1694, 0.0141], ["C", 0.3309, 0.5048, 0.0141], ["C", 0.4971, 0.8332, 0.011], ["C", 0.5002, 0.3349, 0.0138], ["C", 0.6647, 0.6676, 0.0137], ["C", 0.8328, 0.0005, 0.0128], ["C", 0.664, 0.1672, 0.015], ["C", 0.8307, 0.5026, 0.0126], ["C", 0.0002, 0.8381, 0.0122], ["C", 0.9981, 0.3343, 0.0136], ["Si", 0.1664, 0.6669, 0.0539], ["Si", 0.3328, 0.0003, 0.0528], ["Si", 0.1665, 0.1667, 0.0539], ["Si", 0.3328, 0.5015, 0.054], ["Si", 0.4992, 0.8329, 0.0528], ["Si", 0.5002, 0.3332, 0.0539], ["Si", 0.6663, 0.6668, 0.0538], ["Si", 0.8334, 0.9997, 0.0534], ["Si", 0.6657, 0.1665, 0.0543], ["Si", 0.8326, 0.5006, 0.0535], ["Si", 0.0004, 0.8345, 0.0531], ["Si", 0.9999, 0.3336, 0.054], ["C", 0.1667, 0.5, 0.0671], ["C", 0.3333, 0.8333, 0.0671], ["C", 0.1667, 1.0, 0.0671], ["C", 0.3333, 0.3333, 0.0671], ["C", 0.5, 0.6667, 0.0671], ["C", 0.5, 0.1667, 0.0671], ["C", 0.6667, 0.5, 0.0671], ["C", 0.8333, 0.8333, 0.0671], ["C", 0.6667, 1.0, 0.0671], ["C", 0.8333, 0.3333, 0.0671], ["C", 0.0, 0.6667, 0.0671], ["C", 0.0, 0.1667, 0.0671], ["Si", 0.1667, 0.5, 0.1075], ["Si", 0.3333, 0.8333, 0.1075], ["Si", 0.1667, 1.0, 0.1075], ["Si", 0.3333, 0.3333, 0.1075], ["Si", 0.5, 0.6667, 0.1075], ["Si", 0.5, 0.1667, 0.1075], ["Si", 0.6667, 0.5, 0.1075], ["Si", 0.8333, 0.8333, 0.1075], ["Si", 0.6667, 1.0, 0.1075], ["Si", 0.8333, 0.3333, 0.1075], ["Si", 0.0, 0.6667, 0.1075], ["Si", 0.0, 0.1667, 0.1075], ["C", 0.1667, 0.6667, 0.121], ["C", 0.3333, 0.0, 0.121], ["C", 0.1667, 0.1667, 0.121], ["C", 0.3333, 0.5, 0.121], ["C", 0.5, 0.8333, 0.121], ["C", 0.5, 0.3333, 0.121], ["C", 0.6667, 0.6667, 0.121], ["C", 0.8333, 0.0, 0.121], ["C", 0.6667, 0.1667, 0.121], ["C", 0.8333, 0.5, 0.121], ["C", 0.0, 0.8333, 0.121], ["C", 0.0, 0.3333, 0.121], ["Si", 0.1667, 0.6667, 0.1613], ["Si", 0.3333, 0.0, 0.1613], ["Si", 0.1667, 0.1667, 0.1613], ["Si", 0.3333, 0.5, 0.1613], ["Si", 0.5, 0.8333, 0.1613], ["Si", 0.5, 0.3333, 0.1613], ["Si", 0.6667, 0.6667, 0.1613], ["Si", 0.8333, 0.0, 0.1613], ["Si", 0.6667, 0.1667, 0.1613], ["Si", 0.8333, 0.5, 0.1613], ["Si", 0.0, 0.8333, 0.1613], ["Si", 0.0, 0.3333, 0.1613], ["C", 1.0, 0.5, 0.1746], ["C", 0.1667, 0.8333, 0.1746], ["C", 0.0, 0.0, 0.1746], ["C", 0.1667, 0.3333, 0.1746], ["C", 0.3333, 0.6667, 0.1746], ["C", 0.3333, 0.1667, 0.1746], ["C", 0.5, 0.5, 0.1746], ["C", 0.6667, 0.8333, 0.1746], ["C", 0.5, 1.0, 0.1746], ["C", 0.6667, 0.3333, 0.1746], ["C", 0.8333, 0.6667, 0.1746], ["C", 0.8333, 0.1667, 0.1746], ["Si", 1.0, 0.5, 0.215], ["Si", 0.1667, 0.8333, 0.215], ["Si", 0.0, 0.0, 0.215], ["Si", 0.1667, 0.3333, 0.215], ["Si", 0.3333, 0.6667, 0.215], ["Si", 0.3333, 0.1667, 0.215], ["Si", 0.5, 0.5, 0.215], ["Si", 0.6667, 0.8333, 0.215], ["Si", 0.5, 1.0, 0.215], ["Si", 0.6667, 0.3333, 0.215], ["Si", 0.8333, 0.6667, 0.215], ["Si", 0.8333, 0.1667, 0.215], ["C", 0.1667, 0.6667, 0.2285], ["C", 0.3333, 0.0, 0.2285], ["C", 0.1667, 0.1667, 0.2285], ["C", 0.3333, 0.5, 0.2285], ["C", 0.5, 0.8333, 0.2285], ["C", 0.5, 0.3333, 0.2285], ["C", 0.6667, 0.6667, 0.2285], ["C", 0.8333, 0.0, 0.2285], ["C", 0.6667, 0.1667, 0.2285], ["C", 0.8333, 0.5, 0.2285], ["C", 0.0, 0.8333, 0.2285], ["C", 0.0, 0.3333, 0.2285], ["H", 0.1667, 0.6667, 0.2513], ["H", 0.3333, 0.0, 0.2513], ["H", 0.1667, 0.1667, 0.2513], ["H", 0.3333, 0.5, 0.2513], ["H", 0.5, 0.8333, 0.2513], ["H", 0.5, 0.3333, 0.2513], ["H", 0.6667, 0.6667, 0.2513], ["H", 0.8333, 0.0, 0.2513], ["H", 0.6667, 0.1667, 0.2513], ["H", 0.8333, 0.5, 0.2513], ["H", 0.0, 0.8333, 0.2513], ["H", 0.0, 0.3333, 0.2513], ["O", 0.1847, 0.3425, 0.9667], ["Si", 0.139, 0.6516, 0.9504], ["O", 0.8842, 0.7202, 0.7101], ["O", 0.0367, 0.8375, 0.6663], ["N", 0.1279, 0.2876, 0.6224], ["O", 0.6643, 0.8505, 0.8394], ["O", 0.4543, 0.5826, 0.8203], ["O", 0.4738, 0.4871, 0.9674], ["O", 0.6756, 0.8221, 0.9643], ["O", 0.8011, 0.0835, 0.8765], ["O", 0.4368, 0.514, 0.7663], ["N", 0.2772, 0.2509, 0.8522], ["Si", 0.6751, 0.1718, 0.9527], ["Si", 0.6748, 0.5427, 0.9], ["O", 0.9568, 0.1669, 0.921], ["N", 0.9641, 0.63, 0.8638], ["O", 0.8697, 0.8813, 0.9229], ["O", 0.5355, 0.3938, 0.8889], ["Si", 0.0878, 0.1347, 0.6423], ["Si", 0.6244, 0.7123, 0.8191], ["O", 0.0146, 0.1129, 0.829], ["Si", 0.3151, 0.7282, 0.7069], ["O", 0.6541, 0.3335, 0.6181], ["Si", 0.5437, 0.2769, 0.7184], ["O", 0.5276, 0.0281, 0.9641], ["O", 0.6847, 0.527, 0.7714], ["Si", 0.1028, 0.7555, 0.8427], ["Si", 0.112, 0.4539, 0.7447], ["Si", 0.5094, 0.3288, 0.6303], ["N", 0.0683, 0.2752, 0.742], ["Ta", 0.9118, 0.1061, 0.7529], ["O", 0.1169, 0.4933, 0.7789], ["Si", 0.951, 0.4342, 0.6932], ["O", 0.5891, 0.1604, 0.7076], ["O", 0.3698, 0.6476, 0.6219], ["O", 0.9727, 0.4508, 0.7274], ["O", 0.7534, 0.0433, 0.7243], ["O", 0.9336, 0.3722, 0.8912], ["O", 0.8672, 0.6918, 0.6202], ["Si", 0.0405, 0.9919, 0.8107], ["O", 0.8278, 0.6887, 0.965], ["N", 0.4636, 0.3365, 0.8045], ["O", 0.3769, 0.235, 0.7108], ["O", 0.4426, 0.1197, 0.8388], ["Si", 0.4028, 0.006, 0.865], ["O", 0.2046, 0.1409, 0.6652], ["O", 0.0943, 0.6284, 0.9166], ["O", 0.5226, 0.9576, 0.8673], ["O", 0.9642, 0.1381, 0.662], ["O", 0.6384, 0.9956, 0.6703], ["Si", 0.3913, 0.4446, 0.7979], ["Si", 0.1517, 0.2772, 0.8326], ["O", 0.8132, 0.1703, 0.9673], ["Si", 0.6535, 0.9998, 0.6362], ["O", 0.8379, 0.178, 0.7797], ["O", 0.7486, 0.6753, 0.877], ["Si", 0.0817, 0.4947, 0.8127], ["Si", 0.7845, 0.2406, 0.8056], ["O", 0.1778, 0.7613, 0.703], ["O", 0.1541, 0.823, 0.6189], ["O", 0.7242, 0.6403, 0.8259], ["Ta", 0.9808, 0.3169, 0.6472], ["Si", 0.3302, 0.3502, 0.9539], ["O", 0.9894, 0.4586, 0.6199], ["Si", 0.6766, 0.9977, 0.8529], ["O", 0.6658, 0.3108, 0.9653], ["Si", 0.3473, 0.2693, 0.6792], ["N", 0.5008, 0.4822, 0.6228], ["Si", 0.6114, 0.6248, 0.7625], ["Si", 0.7077, 0.6194, 0.7048], ["O", 0.8325, 0.2922, 0.6759], ["Si", 0.018, 0.7263, 0.6913], ["Si", 0.9516, 0.5346, 0.8953], ["O", 0.4623, 0.8799, 0.7158], ["O", 0.6562, 0.7573, 0.7851], ["O", 0.7991, 0.148, 0.6211], ["O", 0.7062, 0.1759, 0.9191], ["O", 0.8023, 0.5094, 0.9098], ["O", 0.334, 0.2048, 0.9648], ["O", 0.1319, 0.4172, 0.8382], ["O", 0.2483, 0.8641, 0.8594], ["O", 0.5177, 0.9993, 0.6201], ["O", 0.1512, 0.8006, 0.9638], ["Si", 0.8511, 0.6942, 0.8501], ["O", 0.9695, 0.9941, 0.7793], ["O", 0.5304, 0.2624, 0.7522], ["Ta", 0.4565, 0.5949, 0.6547], ["O", 0.0189, 0.0338, 0.964], ["O", 0.6553, 0.4474, 0.7095], ["O", 0.4945, 0.2935, 0.6636], ["O", 0.6346, 0.6441, 0.6756], ["O", 0.3639, 0.1869, 0.6171], ["O", 0.711, 0.1107, 0.8277], ["Ta", 0.332, 0.2348, 0.8919], ["Si", 0.354, 0.1905, 0.8249], ["N", 0.0233, 0.9858, 0.621], ["O", 0.2891, 0.6588, 0.9631], ["O", 0.326, 0.3614, 0.92], ["O", 0.1455, 0.0913, 0.9099], ["O", 0.0058, 0.511, 0.966], ["O", 0.6679, 0.2794, 0.7956], ["O", 0.6652, 0.8617, 0.6226], ["O", 0.2548, 0.5941, 0.73], ["O", 0.3905, 0.0926, 0.8926], ["O", 0.9364, 0.564, 0.6791], ["Si", 0.6146, 0.022, 0.7047], ["O", 0.9097, 0.3941, 0.8171], ["Si", 0.5917, 0.3561, 0.7806], ["Si", 0.7531, 0.7555, 0.944], ["Si", 0.8523, 0.2033, 0.902], ["O", 0.0948, 0.4457, 0.6767], ["O", 0.6366, 0.6224, 0.9249], ["O", 0.3464, 0.4212, 0.6745], ["O", 0.1419, 0.6643, 0.8198], ["Si", 0.0015, 0.0457, 0.9293], ["O", 0.2164, 0.0634, 0.8075], ["Si", 0.017, 0.8302, 0.6325], ["N", 0.9989, 0.8364, 0.8318], ["O", 0.3756, 0.6844, 0.6785], ["O", 0.6459, 0.6786, 0.7303], ["O", 0.2217, 0.3284, 0.8006]]}, "definitions": "The barrier for holes is the channel's valence edge less the insulator's, and that for electrons is the insulator's conduction edge less the channel's. By our own rule, the glass's valence edge passes over one filled level for every 20 anions, which in oxides usually puts it 0.2 to 0.7 eV under the highest, and with nitrogen can put it further. Its conduction edge passes over up to as many empty levels that are spread over fewer than ten atoms.", "run_times": ["r²SCAN and HSE06 on the channel's crystal (8 atoms): 8 s on 16 vCPUs (Intel Xeon).", "melt, quench and vibrations of the glass with PET-MAD, 6 runs (115 atoms): 2,370 to 4,252 s each on 4 vCPUs (AMD EPYC).", "r²SCAN relaxation of the glass in the DFT code, 6 runs (115 atoms): 132 to 365 s each on 16 vCPUs (AMD EPYC, Intel Xeon).", "levels of the glass in the DFT code, once with HSE06 and twice with dielectric-dependent PBE0, 6 runs (115 atoms): 312 to 806 s each on 16 vCPUs (AMD EPYC, Intel Xeon).", "melt and quench of the insulator on the channel with PET-MAD, 10 runs (289 atoms): 1,207 to 1,641 s each on 16 vCPUs (AMD EPYC, Intel Xeon).", "r²SCAN relaxation of the stack in the DFT code, 10 runs (385 atoms): 187 to 499 s each on 16 vCPUs (AMD EPYC, Intel Xeon)."]}